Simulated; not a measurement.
{"formula": "MgFe4P12O36", "space_group": "P1", "property": "electric field gradients and quadrupole couplings", "method": {"name": "r²SCAN+U (U = 2.5 eV on Fe)", "program": "dft", "known_error": "In our tests on 74 crystals, none a known magnet or with a U, 83 quadrupole couplings lay typically 10% from the measured ones, but small ones can be far off, and in four salts with nearly degenerate d orbitals Fe's Mössbauer splittings were mostly 1.6 to 3 times too large."}, "notes": ["The gradients are for atoms at rest. Vzz is the tensor's principal value of largest size. A coupling is the size of eQVzz/h, for the isotope's tabulated quadrupole moment Q (Stone, IAEA, INDC(NDS)-0833, 2021). A site's number counts its element's sites in the structure's order.", "The gradients are those of the magnetic state, whose order, uneven filling of the orbitals or slight distortion can give a site a gradient or an asymmetry that the structure's symmetry forbids. Where it makes a site's atoms differ, the largest is given. An NQR line leaves out the hyperfine field of that order, which would split it.", "The remaining notes are on the crystal's structure and ground state.", "r²SCAN+U can choose the wrong magnetic order, or give one to a crystal that really has none."], "caution": "Some of these results are doubtful; see the notes after them.", "structure": {"cell": {"a": 8.446, "b": 8.535, "c": 8.649, "alpha": 91.36, "beta": 90.59, "gamma": 90.59}, "sites": [["Mg", "1a", -0.0034, 0.0041, 0.0037], ["Fe", "1a", 0.2284, 0.021, 0.7304], ["Fe", "1a", 0.4774, 0.5108, 0.5371], ["Fe", "1a", 0.7063, 0.244, 0.0459], ["Fe", "1a", 0.9734, 0.7207, 0.2418], ["P", "1a", 0.0352, 0.3476, 0.193], ["P", "1a", 0.0529, 0.69, 0.8256], ["P", "1a", 0.1445, 0.0698, 0.338], ["P", "1a", 0.1662, 0.3896, 0.7099], ["P", "1a", 0.3137, 0.5485, 0.1956], ["P", "1a", 0.3769, 0.0565, 0.0848], ["P", "1a", 0.5341, 0.8838, 0.5816], ["P", "1a", 0.5489, 0.5671, 0.9372], ["P", "1a", 0.6474, 0.1734, 0.4441], ["P", "1a", 0.661, 0.8584, 0.077], ["P", "1a", 0.8134, 0.6909, 0.5746], ["P", "1a", 0.8772, 0.1975, 0.7093], ["O", "1a", 0.004, 0.7539, 0.982], ["O", "1a", 0.0383, 0.9663, 0.2372], ["O", "1a", 0.0736, 0.2427, 0.3386], ["O", "1a", 0.1247, 0.5188, 0.8426], ["O", "1a", 0.161, 0.7908, 0.7369], ["O", "1a", 0.1784, 0.0301, 0.499], ["O", "1a", 0.2068, 0.3995, 0.1395], ["O", "1a", 0.2083, 0.6799, 0.241], ["O", "1a", 0.2405, 0.0041, 0.9826], ["O", "1a", 0.2467, 0.256, 0.7826], ["O", "1a", 0.2448, 0.4674, 0.5773], ["O", "1a", 0.309, 0.0948, 0.2519], ["O", "1a", 0.3916, 0.5917, 0.0358], ["O", "1a", 0.4353, 0.4947, 0.3078], ["O", "1a", 0.4488, 0.7435, 0.5148], ["O", "1a", 0.4627, 0.971, 0.714], ["O", "1a", 0.4742, 0.1895, 0.0327], ["O", "1a", 0.4881, 0.9124, 0.1251], ["O", "1a", 0.5009, 0.5295, 0.7749], ["O", "1a", 0.5386, 0.2846, 0.5246], ["O", "1a", 0.5694, 0.0014, 0.4445], ["O", "1a", 0.6204, 0.742, 0.9362], ["O", "1a", 0.6614, 0.4694, 0.0246], ["O", "1a", 0.6982, 0.2016, 0.2833], ["O", "1a", 0.7089, 0.5567, 0.5241], ["O", "1a", 0.7087, 0.8354, 0.6324], ["O", "1a", 0.7373, 0.7754, 0.2065], ["O", "1a", 0.7533, 0.9947, 0.0145], ["O", "1a", 0.752, 0.2569, 0.8129], ["O", "1a", 0.8051, 0.1456, 0.5458], ["O", "1a", 0.8928, 0.6469, 0.7348], ["O", "1a", 0.9376, 0.7455, 0.4683], ["O", "1a", 0.9392, 0.4833, 0.2411], ["O", "1a", 0.9663, 0.2403, 0.0674], ["O", "1a", 0.9767, 0.0665, 0.7722], ["O", "1a", 0.9925, 0.3353, 0.6541]], "relaxed_in": "r²SCAN+U (U = 2.5 eV on Fe)", "starting_structure": "a calculated one from the Materials Project"}, "values": {"sites": {"Mg": {"Vzz_1e21_V_per_m2": -0.69, "asymmetry": 0.51, "Vzz_axis": "at 33° to its shortest bond (to O)", "isotope": "25Mg", "quadrupole_coupling_size_MHz": 3.34, "highest_NQR_line_MHz": 0.958}, "Fe1": {"Vzz_1e21_V_per_m2": 13.2, "asymmetry": 0.26}, "Fe2": {"Vzz_1e21_V_per_m2": 2.19, "asymmetry": 0.53}, "Fe3": {"Vzz_1e21_V_per_m2": 11.1, "asymmetry": 0.2}, "Fe4": {"Vzz_1e21_V_per_m2": 11.2, "asymmetry": 0.11}, "P1": {"Vzz_1e21_V_per_m2": -6.5, "asymmetry": 0.65}, "P2": {"Vzz_1e21_V_per_m2": -5.62, "asymmetry": 0.84}, "P3": {"Vzz_1e21_V_per_m2": -7.12, "asymmetry": 0.5}, "P4": {"Vzz_1e21_V_per_m2": -7.12, "asymmetry": 0.77}, "P5": {"Vzz_1e21_V_per_m2": -7.04, "asymmetry": 0.5}, "P6": {"Vzz_1e21_V_per_m2": -7.0, "asymmetry": 0.47}, "P7": {"Vzz_1e21_V_per_m2": -6.97, "asymmetry": 0.74}, "P8": {"Vzz_1e21_V_per_m2": -7.28, "asymmetry": 0.59}, "P9": {"Vzz_1e21_V_per_m2": -6.69, "asymmetry": 0.72}, "P10": {"Vzz_1e21_V_per_m2": -5.75, "asymmetry": 0.93}, "P11": {"Vzz_1e21_V_per_m2": -6.94, "asymmetry": 0.49}, "P12": {"Vzz_1e21_V_per_m2": -5.85, "asymmetry": 0.63}, "O1": {"Vzz_1e21_V_per_m2": 9.59, "asymmetry": 0.51, "isotope": "17O", "quadrupole_coupling_size_MHz": 5.94, "highest_NQR_line_MHz": 1.7}, "O2": {"Vzz_1e21_V_per_m2": 9.63, "asymmetry": 0.33, "isotope": "17O", "quadrupole_coupling_size_MHz": 5.96, "highest_NQR_line_MHz": 1.75}, "O3": {"Vzz_1e21_V_per_m2": 13.3, "asymmetry": 0.49, "isotope": "17O", "quadrupole_coupling_size_MHz": 8.22, "highest_NQR_line_MHz": 2.36}, "O4": {"Vzz_1e21_V_per_m2": 14.0, "asymmetry": 0.46, "isotope": "17O", "quadrupole_coupling_size_MHz": 8.68, "highest_NQR_line_MHz": 2.51}, "O5": {"Vzz_1e21_V_per_m2": 9.22, "asymmetry": 0.13, "isotope": "17O", "quadrupole_coupling_size_MHz": 5.71, "highest_NQR_line_MHz": 1.71}, "O6": {"Vzz_1e21_V_per_m2": 9.73, "asymmetry": 0.07, "isotope": "17O", "quadrupole_coupling_size_MHz": 6.02, "highest_NQR_line_MHz": 1.8}, "O7": {"Vzz_1e21_V_per_m2": 13.5, "asymmetry": 0.44, "isotope": "17O", "quadrupole_coupling_size_MHz": 8.38, "highest_NQR_line_MHz": 2.43}, "O8": {"Vzz_1e21_V_per_m2": 9.31, "asymmetry": 0.22, "isotope": "17O", "quadrupole_coupling_size_MHz": 5.77, "highest_NQR_line_MHz": 1.71}, "O9": {"Vzz_1e21_V_per_m2": 9.47, "asymmetry": 0.28, "isotope": "17O", "quadrupole_coupling_size_MHz": 5.86, "highest_NQR_line_MHz": 1.73}, "O10": {"Vzz_1e21_V_per_m2": 8.93, "asymmetry": 0.37, "isotope": "17O", "quadrupole_coupling_size_MHz": 5.53, "highest_NQR_line_MHz": 1.62}, "O11": {"Vzz_1e21_V_per_m2": 9.46, "asymmetry": 0.29, "isotope": "17O", "quadrupole_coupling_size_MHz": 5.85, "highest_NQR_line_MHz": 1.73}, "O12": {"Vzz_1e21_V_per_m2": 14.0, "asymmetry": 0.28, "isotope": "17O", "quadrupole_coupling_size_MHz": 8.64, "highest_NQR_line_MHz": 2.55}, "O13": {"Vzz_1e21_V_per_m2": 14.6, "asymmetry": 0.19, "isotope": "17O", "quadrupole_coupling_size_MHz": 9.03, "highest_NQR_line_MHz": 2.69}, "O14": {"Vzz_1e21_V_per_m2": 9.67, "asymmetry": 0.19, "isotope": "17O", "quadrupole_coupling_size_MHz": 5.99, "highest_NQR_line_MHz": 1.78}, "O15": {"Vzz_1e21_V_per_m2": 9.48, "asymmetry": 0.34, "isotope": "17O", "quadrupole_coupling_size_MHz": 5.87, "highest_NQR_line_MHz": 1.72}, "O16": {"Vzz_1e21_V_per_m2": 8.47, "asymmetry": 0.41, "isotope": "17O", "quadrupole_coupling_size_MHz": 5.24, "highest_NQR_line_MHz": 1.52}, "O17": {"Vzz_1e21_V_per_m2": 8.94, "asymmetry": 0.14, "isotope": "17O", "quadrupole_coupling_size_MHz": 5.54, "highest_NQR_line_MHz": 1.65}, "O18": {"Vzz_1e21_V_per_m2": 14.3, "asymmetry": 0.34, "isotope": "17O", "quadrupole_coupling_size_MHz": 8.83, "highest_NQR_line_MHz": 2.59}, "O19": {"Vzz_1e21_V_per_m2": 10.6, "asymmetry": 0.09, "isotope": "17O", "quadrupole_coupling_size_MHz": 6.59, "highest_NQR_line_MHz": 1.97}, "O20": {"Vzz_1e21_V_per_m2": 10.2, "asymmetry": 0.13, "isotope": "17O", "quadrupole_coupling_size_MHz": 6.28, "highest_NQR_line_MHz": 1.88}, "O21": {"Vzz_1e21_V_per_m2": 14.0, "asymmetry": 0.4, "isotope": "17O", "quadrupole_coupling_size_MHz": 8.67, "highest_NQR_line_MHz": 2.52}, "O22": {"Vzz_1e21_V_per_m2": 13.5, "asymmetry": 0.46, "isotope": "17O", "quadrupole_coupling_size_MHz": 8.37, "highest_NQR_line_MHz": 2.42}, "O23": {"Vzz_1e21_V_per_m2": 9.44, "asymmetry": 0.22, "isotope": "17O", "quadrupole_coupling_size_MHz": 5.84, "highest_NQR_line_MHz": 1.74}, "O24": {"Vzz_1e21_V_per_m2": 10.3, "asymmetry": 0.11, "isotope": "17O", "quadrupole_coupling_size_MHz": 6.4, "highest_NQR_line_MHz": 1.91}, "O25": {"Vzz_1e21_V_per_m2": 9.41, "asymmetry": 0.24, "isotope": "17O", "quadrupole_coupling_size_MHz": 5.82, "highest_NQR_line_MHz": 1.73}, "O26": {"Vzz_1e21_V_per_m2": 13.3, "asymmetry": 0.46, "isotope": "17O", "quadrupole_coupling_size_MHz": 8.22, "highest_NQR_line_MHz": 2.38}, "O27": {"Vzz_1e21_V_per_m2": 8.84, "asymmetry": 0.36, "isotope": "17O", "quadrupole_coupling_size_MHz": 5.47, "highest_NQR_line_MHz": 1.6}, "O28": {"Vzz_1e21_V_per_m2": 9.09, "asymmetry": 0.46, "isotope": "17O", "quadrupole_coupling_size_MHz": 5.63, "highest_NQR_line_MHz": 1.63}, "O29": {"Vzz_1e21_V_per_m2": 8.94, "asymmetry": 0.08, "isotope": "17O", "quadrupole_coupling_size_MHz": 5.53, "highest_NQR_line_MHz": 1.66}, "O30": {"Vzz_1e21_V_per_m2": 14.5, "asymmetry": 0.28, "isotope": "17O", "quadrupole_coupling_size_MHz": 9.0, "highest_NQR_line_MHz": 2.66}, "O31": {"Vzz_1e21_V_per_m2": 13.9, "asymmetry": 0.32, "isotope": "17O", "quadrupole_coupling_size_MHz": 8.58, "highest_NQR_line_MHz": 2.52}, "O32": {"Vzz_1e21_V_per_m2": 8.91, "asymmetry": 0.12, "isotope": "17O", "quadrupole_coupling_size_MHz": 5.51, "highest_NQR_line_MHz": 1.65}, "O33": {"Vzz_1e21_V_per_m2": 8.72, "asymmetry": 0.18, "isotope": "17O", "quadrupole_coupling_size_MHz": 5.4, "highest_NQR_line_MHz": 1.61}, "O34": {"Vzz_1e21_V_per_m2": 8.6, "asymmetry": 0.48, "isotope": "17O", "quadrupole_coupling_size_MHz": 5.32, "highest_NQR_line_MHz": 1.53}, "O35": {"Vzz_1e21_V_per_m2": 9.71, "asymmetry": 0.14, "isotope": "17O", "quadrupole_coupling_size_MHz": 6.01, "highest_NQR_line_MHz": 1.8}, "O36": {"Vzz_1e21_V_per_m2": 13.9, "asymmetry": 0.36, "isotope": "17O", "quadrupole_coupling_size_MHz": 8.62, "highest_NQR_line_MHz": 2.52}}}, "ground_state": {"method": "r²SCAN+U", "program": "dft", "energy_above_hull_meV_per_atom": 24, "magnetic_order": "ferrimagnetic", "kind_of_order_is_decided_in_this_method": false}, "notes_on_the_results": {"notes": ["At Fe1, Fe2, Fe3, Fe4, P1, P2, P3, P4, P5, P6, P7, P8, P9, P10, P11, P12, O1, O2, O3, O4, O5, O6, O7, O8, O9, O10, O11, O12, O13, O14, O15, O16, O17, O18, O19, O20, O21, O22, O23, O24, O25, O26, O27, O28, O29, O30, O31, O32, O33, O34, O35 and O36, a coarser mesh of k-points may change the gradient by up to a quarter, or by 0.04 × 10²¹ V/m² where it is small.", "Where the asymmetry is near 1, Vzz's sign and axis say little.", "The remaining notes are on the crystal's structure and ground state.", "The magnetic order is undecided, since the lowest states are too close to rank with confidence.", "The electrons with a U may settle in several states, and this is the lowest that a search found in this cell.", "The ground state's Fermi level lies less than 0.1 eV above a gap of about 2.0 eV, with 2 electrons between them for every 53 atoms, and less than 0.1 eV below a gap of about 0.7 eV, with 1 hole between them for every 53 atoms. A functional without exact exchange, or a high symmetry, can spread out a carrier that the real crystal traps.", "The crystal comes out as a metal with its U, which suits insulators: a U favours moments, and an order of charges or orbitals that would open a gap can be missed."]}, "run_times": {"this_property": ["r²SCAN+U single point with electric field gradients, 2 runs (53 atoms, spin-polarised): 11 min (90 k-points) and 52 min (168 k-points) on 16 vCPUs (AMD EPYC)."]}}